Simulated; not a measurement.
{"formula": "RbAlO2", "space_group": "Fd-3m", "property": "Bader charges", "method": {"name": "r²SCAN, with Bader's analysis of the density", "program": "our DFT code", "known_error": "In our tests on over 100 crystals, our DFT code's and VASP's mean charges of an element differed by 0.01 e in the median, and by about 0.3 e at most, in perchlorates, where our DFT code's match a calculation with all the electrons."}, "notes": ["A Bader charge is not an oxidation state: in a salt it's usually smaller, and in an alloy it also counts how the atoms share the space.", "Our own script averages the atoms' charges, and gives any maximum of the density on a bond between two like atoms of a non-metal or metalloid to those atoms.", "The remaining notes are on the crystal's structure and ground state.", "A real form can lie above another if it is made at high pressure or temperature. DFT can also misrank two forms, as r²SCAN puts rutile above anatase, and hcp Co above bcc.", "The gap in r²SCAN is typically 20 to 30% too narrow, by our tests."], "caution": "The crystal's structure or ground state is in some doubt; see the notes after the results.", "structure": {"origin_choice": 2, "cell": {"a": 8.024}, "sites": [["Rb", "8a", 0.125, 0.125, 0.125], ["Al", "8b", 0.375, 0.375, 0.375], ["O", "16d", 0.5, 0.5, 0.5]], "relaxed_in": "r²SCAN", "starting_structure": "a calculated one from the Materials Project"}, "values": {"mean_charges_e": {"Rb": 0.86, "Al": 2.57, "O": -1.71}, "mean_basin_volumes_Å3": {"Rb": 24.9, "Al": 3.4, "O": 18.2}}, "ground_state": {"method": "r²SCAN", "program": "our DFT code", "energy_above_hull_meV_per_atom": 22, "magnetic_order": "none"}, "notes_on_the_results": {"notes": ["The remaining notes are on the crystal's structure and ground state.", "The crystal lies 22 meV per atom above another structure of this formula, one from OQMD in space group Pbca."]}, "run_times": {"this_property": ["Our DFT code, r²SCAN single point with Bader charges (8 atoms, 7×7×7 k-mesh): 5 s on 4 vCPUs (AMD EPYC)."]}}